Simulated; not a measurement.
{"step": "MoOCl4* → MoOCl3* + Cl*", "face": "Mo(321)", "about": "Part of a network of reactions for the thermal atomic layer deposition of Mo on itself. The slab was cut from the crystal at rev-vdW-DF2's lattice (a = 3.149 Å), and is 8.2 Å thick, with its lowest 45% of atoms held. It has narrow (110) terraces, between close-packed steps. In rev-vdW-DF2's tests of this slab with Cl, CO and an adatom, a finer k-mesh than the energies' moved an energy of adsorption by up to 0.02 eV (0.9%), a wider cell (where the site was the same) by 0.010 eV (0.5%), and more held layers by 0.007 eV (0.4%), where the percentages are of those energies' mean size.", "method": "Plane-wave PAW DFT in our DFT code. rev-vdW-DF2 made the structures and vibrations, from starts that learned potentials proposed, and r²SCAN+rVV10, optB88-vdW and RPBE are single points on those structures. optB88-vdW is close kin to rev-vdW-DF2, so their agreement shows little, and RPBE has no dispersion, so it binds large fragments too weakly. A star marks what is adsorbed. Each fragment is alone in its cell on a clean face, where a film that grows is crowded and rough. Energies are electronic, with no zero-point energy unless they say so. The slab is Mo66, with its lowest 30 atoms held, in a cell of 1.11 nm² by 25 Å, with a dipole correction. Its k-mesh is 2×2 shifted for structures and 3×3 for energies, which are extrapolated from a Gaussian smearing of 0.2 eV. Each energy had a search for lower electronic states. rev-vdW-DF2's also tested for a magnet, and the other methods have spin only where it found one. Wavenumbers are with the slab held still, so by the reduced mass the stretch of a bond to one of its atoms is too low, by up to about half where that atom is much the lighter. Reactants and products are each at their lowest found, and apart, from runs that aren't among those timed here. For a metal complex that any cycle doses, a whole silane, H2, O2, O3 and N2O, that is only among the forms in which it lands from the gas. Free molecules and solids were relaxed in rev-vdW-DF2 too, in cells and meshes of their own, and each method has one cutoff for them and the slab. Atoms count as bonded within 1.22 times the sum of their covalent radii plus 0.1 Å, and hollows of different stacking aren't told apart.", "search": "The learned potential PET-MAD began 18 scans and 40 guesses with the bonds half made, and refined the lowest, which it also tried at 24 other places. Another learned potential climbed from 32 copies of the lowest tops. DFT tried 1 of the lowest paths, and a lower one may exist. Moves between sites and conformers are taken to be faster than the step. One calculator jumped between all these structures, which is the likely cause of any warning on its trajectory's energy.", "known_errors": ["Against 15 barriers of small molecules on Ru, Rh, Ir and NiAl, derived from measurements (three are those of functionals that match molecular beams, one of them RPBE), the mean absolute error was 0.41 eV (46% of the mean size) in rev-vdW-DF2, 0.50 (55%) in r²SCAN+rVV10, 0.35 (39%) in optB88-vdW and 0.16 (18%) in RPBE. On average rev-vdW-DF2 put the 7 from the gas 0.56 eV (77%) too low, the 5 splittings on the surface 0.29 eV (31%) too low and the 3 recombinations 0.28 eV (22%) too high. In rev-vdW-DF2, 29 differences between them of over 0.2 eV (0.87 on average) were 58% off, and 86% had the right sign. So rev-vdW-DF2 missed our pass mark (0.2 eV and 25%, with differences under 50% off and 85% right in sign). RPBE met it. Trends between faces are barely tested. No measured case had a halogen, a precursor or a large ligand, or was on Mo or a silicide.", "In all 26 whole reactions that were checked against tabulated enthalpies (of metal halides, carbonyls and RuO₄), all four methods put the way from the gaseous precursor to the film too far uphill, by a mean 1.6 to 1.9 eV a molecule (47% to 57% of the mean size). Their spread doesn't show this error, and how it's shared among the steps is unknown.", "A random 162 steps were searched again on PET-MAD alone, about three times as hard and from another seed. In rev-vdW-DF2 its top was over 0.1 eV lower (about 14% of a typical barrier) in 24, and that much higher in 11. Only 10 of the lower ones were converged saddles that lead to the products, and those were at most 0.5 eV lower.", "As a test of the program alone, VASP made r²SCAN+rVV10 single points on the same structures for 1099 steps of smaller fragments without spin. Its barriers differed from our DFT code's by a mean 0.004 eV (0.6% of their mean size), and by at most 0.03."], "outcome": "The top is a saddle that was converged on DFT's forces, with a negative curvature along its mode. DFT relaxations from its two sides gave the structures before and after it. Those could stop at 0.05 eV/Å, so either may be a shelf and no true minimum.", "top_above_the_reactants_eV": {"rev-vdW-DF2": 0.08, "r²SCAN+rVV10": 0.06, "optB88-vdW": 0.08, "RPBE": 0.05, "range": "0.03 eV, of values near zero (0.02 eV without RPBE)"}, "top_above_the_free_molecule_eV": {"rev-vdW-DF2": -6.79, "r²SCAN+rVV10": -7.53, "optB88-vdW": -6.72, "RPBE": -4.6, "range": "2.93 eV, 46% of their mean size (0.81 eV without RPBE)", "signs": "agree"}, "reaction_energy_eV": {"rev-vdW-DF2": -1.63, "r²SCAN+rVV10": -1.78, "optB88-vdW": -1.64, "RPBE": -1.75, "range": "0.15 eV, 9% of their mean size (0.15 eV without RPBE)", "signs": "agree"}, "rates": {"about": "By transition-state theory, at kT/h over the highest in free energy of the top and the two sides, with no tunnelling, diffusion or count of equivalent paths. Where two fragments meet, a constant is per site, and is to be multiplied by both coverages. The adsorbate's atoms vibrate harmonically on a rigid slab, with imaginary modes and those under 50 cm⁻¹ raised to that, which understates the entropy of what is loosely bound.", "°C": [200, 300, 400], "forward": {"rev-vdW-DF2_zero_point_change_to_the_top_eV": -0.01, "rev-vdW-DF2_prefactor_over_the_top_at_300_°C_per_s": "4.7e+12", "log10_rate_constant_per_s": {"rev-vdW-DF2": [12.0, 12.1, 12.2], "r²SCAN+rVV10": [12.2, 12.3, 12.4], "optB88-vdW": [12.0, 12.1, 12.2], "RPBE": [12.2, 12.3, 12.4], "range": [0.2, 0.2, 0.2], "range_without_RPBE": [0.2, 0.2, 0.2]}}, "backward": {"rev-vdW-DF2_zero_point_change_to_the_top_eV": 0.0, "rev-vdW-DF2_prefactor_over_the_top_at_300_°C_per_s": "3.6e+12", "log10_rate_constant_per_s": {"rev-vdW-DF2": [-5.6, -2.4, -0.2], "r²SCAN+rVV10": [-7.0, -3.6, -1.2], "optB88-vdW": [-5.7, -2.5, -0.2], "RPBE": [-6.6, -3.3, -0.9], "range": [1.4, 1.2, 1.0], "range_without_RPBE": [1.4, 1.2, 1.0]}}, "from_the_gas": {"about": "Of an ideal gas that is trapped at every collision, and then either leaves or takes this step, on 15 sites a nm².", "collisions_per_site_and_s_at_10_Pa": [5100.0, 4600.0, 4300.0], "log10_chance_per_collision": {"rev-vdW-DF2": [0.0, 0.0, 0.0], "r²SCAN+rVV10": [0.0, 0.0, 0.0], "optB88-vdW": [0.0, 0.0, 0.0], "RPBE": [0.0, 0.0, 0.0], "range": [0.0, 0.0, 0.0], "range_without_RPBE": [0.0, 0.0, 0.0]}}}, "in_rev-vdW-DF2": {"apart": {"MoOCl4*": "Mo to 4 Mo; Cl to 2 Mo (×3); O to 3 Mo", "MoOCl3*": "Mo to 5 Mo; Cl to 3 Mo; Cl to 2 Mo; Cl to 1 Mo; O to 2 Mo", "Cl*": "Cl to 2 Mo"}, "along_the_path": {"before": {"eV_against_the_top_on_the_structures_mesh": -0.08, "parting_Mo1–Cl3_Å": 2.52, "bonded": "Mo to 4 Mo; Cl to 2 Mo (×3); O to 3 Mo"}, "top": {"eV_against_the_top_on_the_structures_mesh": 0.0, "parting_Mo1–Cl3_Å": 2.98, "bonded": "Mo to 4 Mo; Cl to 2 Mo (×2); Cl to 3 Mo; O to 3 Mo"}, "after": {"eV_against_the_top_on_the_structures_mesh": -1.79, "parting_Mo1–Cl3_Å": 4.14, "bonded": "Mo to 6 Mo; Cl to 3 Mo (×2); Cl to 1 Mo; Cl to 2 Mo; O to 3 Mo"}}, "at_the_top": {"bonds_to_the_slab_Å": {"Mo1–Mo(s)": [2.54, 2.71, 2.87, 3.11], "Cl2–Mo(s)": [2.43, 2.61], "Cl3–Mo(s)": [2.49, 2.57, 2.87], "Cl5–Mo(s)": [2.42, 2.64], "O6–Mo(s)": [2.04, 2.12, 2.21]}, "own_bonds_Å": {"Mo1–Cl2": 2.65, "Mo1–Cl3": 2.98, "Mo1–Cl4": 2.36, "Mo1–Cl5": 2.6, "Mo1–O6": 1.99}, "bader_charge_e": -2.22, "bader_charges_e": {"Mo1": 1.12, "Cl2": -0.57, "Cl3": -0.58, "Cl4": -0.53, "Cl5": -0.53, "O6": -1.11}, "work_function_eV": {"clean": 4.45, "with_it": 5.16}, "d_band_centre_of_the_bonded_atoms_when_clean_eV": -0.19, "largest_move_of_a_slab_atom_Å": 0.18, "wavenumbers_cm-1": "76i 51 67 84 96 107 132 135 155 181 193 254 259 267 268 326 389 591", "structure_Å": "Mo1 0.00 0.00 1.19; Cl2 0.01 -2.49 2.11; Cl3 2.93 0.45 1.51; Cl4 0.44 0.53 3.44; Cl5 -2.42 -0.18 2.13; O6 -0.47 1.75 0.38; Mo(s) 0.45 -1.02 -1.45; Mo(s) -1.57 0.90 -1.35; Mo(s) 1.35 1.44 -0.67; Mo(s) -1.57 -1.72 0.17; Mo(s) 0.46 -3.69 0.04; Mo(s) 3.44 -0.44 -0.75; Mo(s) 4.32 1.99 -0.01; Mo(s) -3.63 0.12 0.06; Mo(s) -0.59 3.50 -0.67"}}, "notes": ["Past the top further bonds part, to give MoOCl2* + 2 Cl*, so the path doesn't end at the equation's products, and any backward rate follows only from detailed balance."], "doubts": ["Some of these results are doubtful; see the notes after them."], "notes_on_the_results": {"doubts": ["On PET-MAD the molecule broke as it landed in 50 of 64 tries, so it probably also has a faster way to split than this one."]}, "run_times": ["a search for a fragment's poses with the learned potential PET-MAD (72 atoms): 441 s on 16 vCPUs (AMD EPYC).", "a search for a step's saddles with the learned potential PET-MAD (72 atoms): 631 s on 16 vCPUs (AMD EPYC).", "rev-vdW-DF2 search for a saddle and its ends in our DFT code, with the learned potential PET-MAD choosing the steps (72 atoms): 860 s on 16 vCPUs (AMD EPYC).", "rev-vdW-DF2 relaxation of a slab in our DFT code (66 atoms): 29 s on 16 vCPUs (AMD EPYC).", "rev-vdW-DF2 single point on a slab in our DFT code, with a search for lower electronic states, 3 runs (66 to 72 atoms): 16 to 444 s each on 16 vCPUs (AMD EPYC).", "r²SCAN+rVV10 single point on a slab in our DFT code, with a search for lower electronic states, 2 runs (66 to 72 atoms): 117 to 207 s each on 16 vCPUs (AMD EPYC).", "optB88-vdW single point on a slab in our DFT code, with a search for lower electronic states, 2 runs (66 to 72 atoms): 36 to 77 s each on 16 vCPUs (AMD EPYC).", "RPBE single point on a slab in our DFT code, with a search for lower electronic states, 2 runs (66 to 72 atoms): 34 to 60 s each on 16 vCPUs (AMD EPYC).", "searches for saddles and their ends with a learned potential, and not DFT (72 atoms): 39 s on one shared H100.", "rev-vdW-DF2 force constants of an adsorbate by finite differences in our DFT code (72 atoms): 665 s on 16 vCPUs (AMD EPYC)."]}